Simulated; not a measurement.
{"formula": "Sr9Cu2Zn4O14", "space_group": "C2/m", "property": "vacancy", "of": {"defect": "Cu vacancy", "charge": 0}, "method": {"name": "r²SCAN supercell, relaxed in a fixed cell", "program": "dft", "known_error": "In 25 pure metals the vacancy's energy was 0.3 eV from the measured one on average and up to 1.1 eV off, and five vacancies other than O's in compounds with a gap were 0.2 to 1.1 eV too low; no alloy or metallic compound was checked, and of magnetic compounds only two oxides, whose O vacancies were 0.3 and 0.9 eV too high."}, "notes": ["It is in a supercell of 87 atoms that repeats every 10.8 Å.", "Only the neutral defect was calculated, though in a crystal with a gap a charged one may cost less.", "The remaining notes are on the crystal's structure and ground state.", "r²SCAN binds monovalent Cu in oxides too weakly against divalent Cu and the metal, by about 0.1 eV for each Cu atom in our test against measurement. So it makes Cu₂O unstable against CuO and Cu, though the real one is stable.", "r²SCAN puts Cu's and Ag's filled d levels too high, so such a compound's gap is typically 0.8 to 1.5 eV too narrow, and can close."], "caution": "Some of these results are doubtful; see the notes after them.", "structure": {"cell": {"a": 22.109, "b": 3.614, "c": 11.298, "beta": 98.62}, "sites": [["Sr", "2a", 0, 0, 0], ["Sr", "4i", 0.0096, 0, 0.3087], ["Sr", "4i", 0.1866, 0, 0.3977], ["Sr", "4i", 0.1862, 0, 0.7251], ["Sr", "4i", 0.1934, 0, 0.0703], ["Cu", "4i", 0.3933, 0, 0.1238], ["Zn", "4i", 0.3899, 0, 0.7972], ["Zn", "4i", 0.3975, 0, 0.4616], ["O", "4i", 0.0811, 0, 0.5906], ["O", "4i", 0.0936, 0, 0.1437], ["O", "4i", 0.2974, 0, 0.7689], ["O", "4i", 0.3033, 0, 0.4297], ["O", "4i", 0.3095, 0, 0.0986], ["O", "4i", 0.4114, 0, 0.6355], ["O", "4i", 0.4748, 0, 0.1497]], "relaxed_in": "r²SCAN", "starting_structure": "a measured one from the Crystallography Open Database"}, "values": {"formation_energy_with_its_atom_put_in_its_element_eV": 1.85, "the_same_with_no_atom_moved_eV": 2.47, "element_as": "fcc Cu (space group Fm-3m)", "change_of_net_moment_muB": null}, "ground_state": {"method": "r²SCAN", "program": "dft", "energy_above_hull_meV_per_atom": 2, "magnetic_order": "none"}, "notes_on_the_results": {"notes": ["Relaxing moves the nearest atoms: 2 O by 0.15 to 0.54 Å outwards. The only distance that shortens by 0.4 Å or more, to under 3.6 Å, is O–Zn, from 2.96 to 2.13 Å.", "It has no moment in this cell, where both spins share an odd number of electrons equally, though a lone vacancy would have at least one unpaired. A state with 1.0 μB lies 0.06 eV lower in this cell. It was set aside, since it lies higher once each has its estimated correction for band filling. That estimate is rough for such a vacancy, so its moment is unsure. The crystal's gap in r²SCAN is 2.34 eV, and the vacancy leaves 1.0 holes in the valence band or near it. Electrons or holes crowd the band of so small a cell, and an estimate of that, 0.22 eV, has been taken off the energy. Even so, the vacancy's energy can lie 0.5 eV from a lone one's.", "Many real oxides, nitrides and halides trap a hole on one or two anions beside a cation's vacancy, and a functional without exact exchange tends to spread it. So such a vacancy's empty levels may lie much deeper in the gap, and nothing here shows that it is a shallow acceptor.", "A learned potential (PET-OMat) gave DFT its first guess, and found no other low minimum by pushing the atoms around this vacancy. From the undistorted crystal, DFT reached the same energy.", "The crystal lies above a mixture that has elemental Cu, so Cu's chemical potential in it may be above the element's, which would raise the energy by as much."]}, "run_times": {"this_property": ["The learned potential PET-OMat, relaxations of a supercell with a vacancy (86 atoms, 1 defect position): 96 s on 16 vCPUs (AMD EPYC).", "r²SCAN relaxation in a fixed cell, 5 runs (6 k-points): from 34 s (87 atoms, 5 steps) to 1.8 min (86 atoms, spin-polarised, 6 steps) on 16 vCPUs (AMD EPYC), summing to 5.5 min.", "r²SCAN single point, 7 runs: from 10 s (29 atoms, 45 k-points) to 58 s (86 atoms, 6 k-points, spin-polarised) on 16 vCPUs (AMD EPYC), summing to 5.0 min.", "r²SCAN single point (29 atoms, 18 k-points): 28 s on 4 vCPUs (AMD EPYC).", "Together these used 3.3 vCPU-hours.", "Its runs, timed or not, include those on the perfect crystal, but not any shared ones behind its element's energy."]}}